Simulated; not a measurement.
{"material": "amorphous Al₀.₅Si₀.₅N₁.₁₇ on monolayer WSe₂", "family": "amorphous insulators on monolayer channels", "design": {"channel": "WSe2", "host": "Al", "guest": "Si", "share": 0.5, "nitrogen": 1}, "what": "one periodic stack of amorphous Al₀.₅Si₀.₅N₁.₁₇ and monolayer WSe₂, with two interfaces", "formula": "Al37W12H8N89Se24Si37", "method": "A stack is periodic, with one perfect trigonal prismatic sheet of 12 formula units between the two faces of a film of the insulator. The film was melted and quenched alone by the learned potential PET-MAD, with every mass set to 25 u, and four hydrogens on each face, which extra anions balance (two H₂O in an oxide). Restraints kept it within 21 Å, the anions apart, and each hydrogen on an anion near its face. That potential, with D3's dispersion, laid the sheet on the film and set the stack's height. Then r²SCAN+rVV10 relaxed its atoms for up to about eight steps at Γ, and r²SCAN at one other k-point lined up the sheet and the film's middle by the potentials at their atoms. The insulator's edges are medians over 5 cells of the glass alone, which PET-MAD quenched and r²SCAN relaxed. They are from PBE0 with 1/ε∞ of exact exchange, in one snapshot of PET-MAD's zero-point and 300 K vibrations. The sheet is cut from the 2H crystal, as r²SCAN+rVV10 relaxes that. Its edges are the free sheet's in HSE06, each moved as spin–orbit coupling moves r²SCAN's. The code is our DFT code, but for the crystal, the spin–orbit shifts and the glass's ε∞, which are VASP's.", "check_against_measurements": {"summary": "This method failed its check, against 20 barriers for holes by photoemission on MoS₂ and WS₂ of one or more layers. A change of insulator was 1.31 eV off (root mean square), where 0.5 was allowed and predicting no change gives 1.28. The values were 1.0 eV off, and the worst, one each of TiO₂ and ZnO, 2.5 eV. Three changes of channel on silica were 0.95 eV off, against 0.57. Six conduction edges by internal photoemission were from 0.4 eV too low to 1.4 eV too high. These figures are from before hydrogen was tethered to the anions in the melt. The channel's gap, which the barrier for electrons subtracts, is unchecked, as are the density, the permittivity and the bonds.", "properties": {}}, "caveats": ["The barriers rest on the dipoles of the film's faces, which the potential and the assumed amount of hydrogen set, and the standard errors leave that out. The potential feels no long-range field, and nothing keeps a film unpolarised. So a stack's barriers are for the film's middle, between faces whose own can differ by 2 eV. An insulator that is grown on a sheet may meet it quite differently, and its screening of the sheet's gap isn't included.", "A stack has a gap if r²SCAN gives it over 0.3 eV at its one k-point. The others are averaged in, and the mean is unsound if they are the majority.", "By our own rule, a cell is partly crystallised if its cations' strongest Bragg peak is over half a perfect crystal's. Glassy ones have 0.15 to 0.4 of it, and some lie between.", "The hybrid's gaps of these glasses can miss those of real films by about 2 eV either way. Silica's is 9.9 eV against a measured 8.9 (Afanas'ev and Stesmans, 2000).", "The quick quench leaves defects in some films, such as molecules of water, or silicon with under four anions."], "this_stack": {"electron_barrier_ev": 1.174, "hole_barrier_ev": 1.327, "r2scan_gap_at_one_k_point_ev": 1.787}, "mean_of_all_stacks": {"electron_barrier_ev": 1.005, "hole_barrier_ev": 1.495, "percent_with_a_gap": 93.75}, "partly_crystallised": false, "strongest_bragg_peak_of_the_cations": 0.168, "closest_pair_across_without_hydrogen": {"atoms": "Se–N", "angstrom": 3.09}, "hydrogens_on_no_anion": 0, "oxygens_with_two_or_more_hydrogens": 0, "silicons_with_under_four_anions": 6, "quench_ps": 13.8, "structure_from_learned_potential": {"lattice_angstrom": [[11.424, 0.0, 0.0], [-5.712, 9.894, 0.0], [0.0, 0.0, 27.336]], "sites_fractional": [["W", 0.1905, 0.6733, 0.0604], ["Se", 0.8577, 0.34, 0.9995], ["Se", 0.8583, 0.3412, 0.1215], ["W", 0.3591, 0.0073, 0.0595], ["Se", 0.0241, 0.6728, 0.9992], ["Se", 0.024, 0.6742, 0.1213], ["W", 0.1916, 0.1744, 0.0596], ["Se", 0.8572, 0.8406, 0.9995], ["Se", 0.8563, 0.8382, 0.1203], ["W", 0.3576, 0.507, 0.0602], ["Se", 0.024, 0.1736, 0.9991], ["Se", 0.0262, 0.1746, 0.1214], ["W", 0.5239, 0.8394, 0.0612], ["Se", 0.1908, 0.5069, 0.9994], ["Se", 0.1911, 0.5071, 0.1213], ["W", 0.5244, 0.3403, 0.06], ["Se", 0.1913, 0.0069, 0.9989], ["Se", 0.1931, 0.0076, 0.1194], ["W", 0.6896, 0.6723, 0.0601], ["Se", 0.3582, 0.341, 0.9989], ["Se", 0.3575, 0.3399, 0.1208], ["W", 0.8593, 0.0076, 0.0611], ["Se", 0.524, 0.6742, 0.9993], ["Se", 0.5236, 0.6723, 0.1216], ["W", 0.6918, 0.1745, 0.0609], ["Se", 0.3583, 0.8393, 0.9996], ["Se", 0.3568, 0.8406, 0.1213], ["W", 0.8576, 0.5068, 0.0603], ["Se", 0.5264, 0.174, 0.9991], ["Se", 0.5239, 0.1738, 0.1211], ["W", 0.0243, 0.8397, 0.0598], ["Se", 0.6912, 0.5067, 0.9991], ["Se", 0.6904, 0.5064, 0.1211], ["W", 0.0246, 0.3405, 0.0604], ["Se", 0.6932, 0.0072, 0.0018], ["Se", 0.6912, 0.0073, 0.1219], ["N", 0.4414, 0.4491, 0.4189], ["Al", 0.5488, 0.0403, 0.8442], ["Si", 0.0312, 0.8204, 0.7646], ["N", 0.5188, 0.1419, 0.287], ["N", 0.2093, 0.0959, 0.2889], ["N", 0.1504, 0.4597, 0.3683], ["Al", 0.873, 0.2397, 0.8035], ["Si", 0.146, 0.2526, 0.8522], ["Al", 0.8102, 0.8298, 0.5689], ["N", 0.9769, 0.4926, 0.2944], ["N", 0.5411, 0.0377, 0.7088], ["N", 0.6819, 0.4096, 0.4353], ["Al", 0.6251, 0.5207, 0.4148], ["Si", 0.8511, 0.298, 0.6121], ["Al", 0.8955, 0.5926, 0.2772], ["N", 0.6999, 0.6135, 0.3582], ["N", 0.4033, 0.3603, 0.6818], ["N", 0.1153, 0.158, 0.5581], ["Si", 0.9765, 0.1336, 0.5863], ["Al", 0.0003, 0.548, 0.5317], ["N", 0.4279, 0.6205, 0.3582], ["Si", 0.0434, 0.9939, 0.3992], ["N", 0.1188, 0.4784, 0.5358], ["N", 0.01, 0.309, 0.6166], ["Si", 0.9342, 0.6292, 0.7063], ["N", 0.6829, 0.12, 0.7936], ["N", 0.9902, 0.7692, 0.2979], ["Al", 0.5573, 0.698, 0.7188], ["Al", 0.4995, 0.2955, 0.8273], ["Al", 0.2341, 0.7926, 0.5996], ["Si", 0.2974, 0.0464, 0.6229], ["N", 0.1812, 0.1251, 0.8394], ["N", 0.3001, 0.4468, 0.6017], ["N", 0.0378, 0.9319, 0.2189], ["N", 0.0307, 0.5493, 0.7063], ["N", 0.5293, 0.6201, 0.2687], ["N", 0.8485, 0.4333, 0.5791], ["N", 0.1563, 0.1891, 0.7448], ["N", 0.5168, 0.8203, 0.4345], ["N", 0.9358, 0.6398, 0.7729], ["N", 0.9472, 0.499, 0.3997], ["N", 0.8634, 0.1628, 0.4106], ["N", 0.4963, 0.348, 0.3251], ["Al", 0.5748, 0.0183, 0.3042], ["Si", 0.3055, 0.4667, 0.3851], ["Al", 0.5786, 0.1878, 0.7511], ["Al", 0.2738, 0.7698, 0.307], ["N", 0.8684, 0.7104, 0.5951], ["N", 0.4523, 0.5853, 0.776], ["N", 0.8955, 0.4118, 0.8264], ["N", 0.9009, 0.9743, 0.615], ["Al", 0.7886, 0.8425, 0.7575], ["Si", 0.6194, 0.3198, 0.3049], ["N", 0.4024, 0.5868, 0.5062], ["Si", 0.1611, 0.472, 0.5941], ["N", 0.7972, 0.5301, 0.669], ["Al", 0.7857, 0.4832, 0.7998], ["N", 0.7166, 0.4717, 0.2733], ["N", 0.3928, 0.3435, 0.5187], ["N", 0.3955, 0.9601, 0.623], ["N", 0.0625, 0.1027, 0.4432], ["Al", 0.2915, 0.0569, 0.8189], ["N", 0.2987, 0.0556, 0.6857], ["N", 0.0008, 0.8001, 0.7005], ["Si", 0.1368, 0.1908, 0.3146], ["N", 0.1729, 0.7241, 0.363], ["Al", 0.0553, 0.7874, 0.3625], ["N", 0.1902, 0.8852, 0.791], ["Si", 0.1433, 0.3266, 0.7396], ["Al", 0.72, 0.266, 0.536], ["Al", 0.017, 0.0566, 0.5053], ["Si", 0.4961, 0.3316, 0.6399], ["Si", 0.5318, 0.7888, 0.3745], ["N", 0.7313, 0.3085, 0.3466], ["N", 0.2633, 0.9105, 0.2742], ["N", 0.9093, 0.5978, 0.487], ["N", 0.0009, 0.3264, 0.7531], ["Al", 0.6038, 0.5318, 0.3036], ["Si", 0.7795, 0.5368, 0.6066], ["N", 0.6319, 0.7986, 0.5521], ["N", 0.8414, 0.3195, 0.4837], ["Si", 0.2275, 0.5272, 0.4888], ["Si", 0.5275, 0.9702, 0.449], ["Si", 0.5884, 0.9698, 0.7589], ["N", 0.208, 0.6261, 0.622], ["N", 0.2239, 0.4584, 0.7], ["N", 0.1436, 0.7427, 0.5394], ["Si", 0.2853, 0.8033, 0.7783], ["Si", 0.8398, 0.4556, 0.4511], ["Al", 0.8711, 0.7341, 0.47], ["N", 0.2323, 0.292, 0.3635], ["Al", 0.2762, 0.2891, 0.57], ["Al", 0.3907, 0.2935, 0.3785], ["N", 0.9827, 0.1663, 0.8285], ["N", 0.3577, 0.9364, 0.4582], ["Si", 0.5007, 0.3112, 0.5482], ["N", 0.3969, 0.1843, 0.4235], ["N", 0.6587, 0.8794, 0.7404], ["N", 0.714, 0.3627, 0.7508], ["N", 0.7138, 0.147, 0.5893], ["N", 0.2688, 0.6227, 0.2754], ["Si", 0.1263, 0.5835, 0.3953], ["Al", 0.0321, 0.8116, 0.5545], ["N", 0.9583, 0.9184, 0.7809], ["N", 0.6169, 0.0105, 0.8985], ["Al", 0.3076, 0.5552, 0.8131], ["Al", 0.5701, 0.7339, 0.4829], ["Al", 0.4768, 0.6375, 0.5855], ["Al", 0.2281, 0.7774, 0.4814], ["Al", 0.0334, 0.5303, 0.7788], ["N", 0.5875, 0.1043, 0.4096], ["Al", 0.0854, 0.2571, 0.4121], ["N", 0.2971, 0.7977, 0.7142], ["N", 0.4511, 0.1349, 0.8623], ["N", 0.248, 0.4125, 0.8521], ["N", 0.1437, 0.9142, 0.6056], ["Al", 0.6975, 0.9947, 0.5503], ["Al", 0.9851, 0.3742, 0.6906], ["Al", 0.1254, 0.4622, 0.2977], ["N", 0.8099, 0.2845, 0.6719], ["Si", 0.1086, 0.9122, 0.2701], ["N", 0.4478, 0.9057, 0.7984], ["Si", 0.7298, 0.1755, 0.3765], ["N", 0.1731, 0.9633, 0.3862], ["N", 0.8797, 0.1002, 0.5272], ["N", 0.5598, 0.2315, 0.5168], ["N", 0.2184, 0.3999, 0.4517], ["Si", 0.4205, 0.6582, 0.2964], ["N", 0.5781, 0.2601, 0.6643], ["Al", 0.5622, 0.2371, 0.4488], ["Si", 0.7606, 0.754, 0.39], ["Si", 0.3715, 0.953, 0.6889], ["Si", 0.729, 0.3696, 0.6908], ["N", 0.6012, 0.4434, 0.5928], ["N", 0.9299, 0.8184, 0.4047], ["N", 0.4862, 0.6386, 0.6561], ["N", 0.4206, 0.1902, 0.7737], ["Si", 0.3755, 0.4331, 0.4756], ["Al", 0.3203, 0.2011, 0.7216], ["N", 0.7143, 0.8653, 0.3693], ["N", 0.6512, 0.0409, 0.4928], ["N", 0.9934, 0.0601, 0.3479], ["N", 0.2116, 0.6368, 0.7965], ["Si", 0.3575, 0.4747, 0.6632], ["Al", 0.5965, 0.1141, 0.6443], ["N", 0.6969, 0.6649, 0.7451], ["Si", 0.3489, 0.0769, 0.2864], ["N", 0.1928, 0.6249, 0.4526], ["N", 0.38, 0.212, 0.5976], ["N", 0.4742, 0.8402, 0.3205], ["Si", 0.5863, 0.5667, 0.7872], ["N", 0.6231, 0.4739, 0.8255], ["N", 0.9408, 0.8713, 0.5159], ["N", 0.6937, 0.6911, 0.4513], ["Si", 0.3077, 0.0224, 0.4217], ["Si", 0.0533, 0.0831, 0.7958], ["Si", 0.8876, 0.435, 0.3446], ["Si", 0.8186, 0.159, 0.4754], ["Al", 0.2121, 0.6269, 0.6895], ["N", 0.7452, 0.0906, 0.3266], ["Al", 0.9858, 0.8738, 0.6423], ["Si", 0.831, 0.0309, 0.359], ["N", 0.1008, 0.2916, 0.2794], ["H", 0.0772, 0.0195, 0.2004], ["H", 0.9517, 0.8583, 0.2041], ["H", 0.5266, 0.6142, 0.2317], ["H", 0.0527, 0.253, 0.2473], ["H", 0.5529, 0.9373, 0.9217], ["H", 0.6995, 0.0, 0.8951], ["H", 0.4449, 0.1309, 0.8996], ["H", 0.9359, 0.4412, 0.8605]]}, "structure_after_r2scan": {"lattice_angstrom": [[11.424, 0.0, 0.0], [-5.712, 9.894, 0.0], [0.0, 0.0, 27.336]], "sites_fractional": [["W", 0.2374, 0.6362, 0.0536], ["Se", 0.9045, 0.3034, 0.992], ["Se", 0.905, 0.3042, 0.1144], ["W", 0.4054, 0.9712, 0.0533], ["Se", 0.0716, 0.6365, 0.9921], ["Se", 0.0709, 0.637, 0.1146], ["W", 0.2387, 0.137, 0.053], ["Se", 0.9048, 0.8035, 0.9918], ["Se", 0.9029, 0.8008, 0.1132], ["W", 0.404, 0.4703, 0.0532], ["Se", 0.0718, 0.1375, 0.992], ["Se", 0.0722, 0.138, 0.1139], ["W", 0.5719, 0.8036, 0.0534], ["Se", 0.2378, 0.4708, 0.992], ["Se", 0.2379, 0.4703, 0.1148], ["W", 0.5714, 0.3038, 0.0536], ["Se", 0.2386, 0.9704, 0.9918], ["Se", 0.2385, 0.9702, 0.1141], ["W", 0.7368, 0.6358, 0.0525], ["Se", 0.4052, 0.304, 0.992], ["Se", 0.4043, 0.3037, 0.1145], ["W", 0.9053, 0.97, 0.0534], ["Se", 0.5703, 0.6369, 0.9918], ["Se", 0.5713, 0.6364, 0.1142], ["W", 0.7381, 0.137, 0.0534], ["Se", 0.4039, 0.8029, 0.9928], ["Se", 0.4049, 0.8039, 0.1145], ["W", 0.9046, 0.4704, 0.0532], ["Se", 0.5722, 0.1382, 0.9925], ["Se", 0.5715, 0.1371, 0.1148], ["W", 0.0718, 0.8034, 0.053], ["Se", 0.7375, 0.4691, 0.9918], ["Se", 0.7382, 0.4709, 0.1143], ["W", 0.0719, 0.3046, 0.0532], ["Se", 0.7399, 0.9707, 0.993], ["Se", 0.7386, 0.9702, 0.1146], ["N", 0.431, 0.4578, 0.4197], ["Al", 0.5404, 0.0437, 0.8469], ["Si", 0.0215, 0.8289, 0.767], ["N", 0.511, 0.1503, 0.2864], ["N", 0.1975, 0.1039, 0.2891], ["N", 0.1374, 0.4647, 0.37], ["Al", 0.8641, 0.2476, 0.8056], ["Si", 0.1399, 0.2621, 0.8549], ["Al", 0.8013, 0.8397, 0.5701], ["N", 0.9647, 0.5019, 0.2953], ["N", 0.5316, 0.0468, 0.7112], ["N", 0.6709, 0.4181, 0.4371], ["Al", 0.6147, 0.5295, 0.4164], ["Si", 0.8423, 0.3065, 0.6139], ["Al", 0.8834, 0.6026, 0.2785], ["N", 0.6882, 0.6197, 0.3593], ["N", 0.3932, 0.3681, 0.6838], ["N", 0.1064, 0.1689, 0.5585], ["Si", 0.9673, 0.1436, 0.5869], ["Al", 0.991, 0.5574, 0.5332], ["N", 0.4153, 0.6284, 0.3597], ["Si", 0.0318, 0.0031, 0.3995], ["N", 0.1097, 0.4883, 0.5372], ["N", 0.0009, 0.3164, 0.6172], ["Si", 0.9247, 0.6375, 0.7086], ["N", 0.6732, 0.1273, 0.796], ["N", 0.9794, 0.7808, 0.2983], ["Al", 0.5444, 0.7047, 0.7221], ["Al", 0.4882, 0.3016, 0.8315], ["Al", 0.2248, 0.8014, 0.6009], ["Si", 0.2871, 0.0545, 0.6252], ["N", 0.1751, 0.1349, 0.842], ["N", 0.2918, 0.4568, 0.6032], ["N", 0.0454, 0.9291, 0.2133], ["N", 0.0217, 0.5577, 0.7095], ["N", 0.516, 0.6249, 0.2702], ["N", 0.839, 0.4422, 0.5806], ["N", 0.1481, 0.1964, 0.7476], ["N", 0.5045, 0.8276, 0.4354], ["N", 0.9261, 0.6486, 0.7751], ["N", 0.9356, 0.5052, 0.4008], ["N", 0.8503, 0.1709, 0.4116], ["N", 0.4832, 0.3507, 0.3258], ["Al", 0.5645, 0.0253, 0.3036], ["Si", 0.2949, 0.4743, 0.3863], ["Al", 0.5706, 0.1957, 0.7546], ["Al", 0.2644, 0.779, 0.3087], ["N", 0.8592, 0.72, 0.5969], ["N", 0.4393, 0.589, 0.7792], ["N", 0.8861, 0.4198, 0.8283], ["N", 0.894, 0.9846, 0.6161], ["Al", 0.7791, 0.849, 0.7594], ["Si", 0.6086, 0.3252, 0.3053], ["N", 0.3919, 0.5953, 0.5073], ["Si", 0.1513, 0.4804, 0.5955], ["N", 0.7892, 0.5386, 0.6709], ["Al", 0.7752, 0.4908, 0.8018], ["N", 0.7045, 0.4784, 0.2742], ["N", 0.3846, 0.3537, 0.52], ["N", 0.3862, 0.9693, 0.6254], ["N", 0.0481, 0.1108, 0.4435], ["Al", 0.2833, 0.063, 0.8214], ["N", 0.2892, 0.0638, 0.688], ["N", 0.9894, 0.8085, 0.7029], ["Si", 0.1264, 0.1996, 0.3151], ["N", 0.1613, 0.7323, 0.3645], ["Al", 0.0448, 0.7974, 0.3629], ["N", 0.1805, 0.8917, 0.7934], ["Si", 0.1316, 0.3318, 0.7412], ["Al", 0.7119, 0.2791, 0.5382], ["Al", 0.0071, 0.0655, 0.5059], ["Si", 0.4863, 0.3398, 0.6416], ["Si", 0.5213, 0.7968, 0.3755], ["N", 0.7198, 0.3162, 0.3476], ["N", 0.2571, 0.9217, 0.2768], ["N", 0.9024, 0.608, 0.4875], ["N", 0.9888, 0.3296, 0.7545], ["Al", 0.591, 0.5366, 0.3047], ["Si", 0.7704, 0.5462, 0.6086], ["N", 0.6216, 0.8074, 0.554], ["N", 0.8294, 0.327, 0.485], ["Si", 0.2175, 0.5357, 0.4899], ["Si", 0.5146, 0.9774, 0.4498], ["Si", 0.5789, 0.9771, 0.7609], ["N", 0.1962, 0.6342, 0.6237], ["N", 0.2098, 0.463, 0.7011], ["N", 0.1337, 0.7513, 0.5409], ["Si", 0.2754, 0.8094, 0.781], ["Si", 0.8293, 0.4636, 0.4522], ["Al", 0.862, 0.7435, 0.4708], ["N", 0.222, 0.2996, 0.3642], ["Al", 0.2671, 0.2987, 0.5712], ["Al", 0.38, 0.3016, 0.38], ["N", 0.977, 0.1771, 0.8312], ["N", 0.345, 0.9441, 0.459], ["Si", 0.4907, 0.3196, 0.5497], ["N", 0.3847, 0.1941, 0.4262], ["N", 0.6495, 0.8869, 0.7424], ["N", 0.7047, 0.3706, 0.7526], ["N", 0.7039, 0.1567, 0.5908], ["N", 0.2572, 0.6308, 0.2772], ["Si", 0.1145, 0.5903, 0.3964], ["Al", 0.0227, 0.821, 0.5562], ["N", 0.9483, 0.9264, 0.7841], ["N", 0.6097, 0.0003, 0.8982], ["Al", 0.2965, 0.5607, 0.8171], ["Al", 0.5601, 0.7429, 0.4839], ["Al", 0.4668, 0.6461, 0.5879], ["Al", 0.2121, 0.7844, 0.4814], ["Al", 0.0237, 0.5399, 0.7812], ["N", 0.5736, 0.1114, 0.4103], ["Al", 0.0735, 0.2673, 0.4119], ["N", 0.2876, 0.8049, 0.7168], ["N", 0.4434, 0.1397, 0.8653], ["N", 0.2406, 0.4226, 0.8586], ["N", 0.1343, 0.9222, 0.6077], ["Al", 0.6863, 0.0037, 0.5514], ["Al", 0.9769, 0.383, 0.6927], ["Al", 0.1134, 0.4707, 0.2991], ["N", 0.8028, 0.2959, 0.6733], ["Si", 0.1028, 0.9203, 0.2699], ["N", 0.4382, 0.9128, 0.8004], ["Si", 0.7171, 0.1829, 0.3775], ["N", 0.1631, 0.9737, 0.3867], ["N", 0.8689, 0.1083, 0.5286], ["N", 0.5498, 0.2386, 0.5188], ["N", 0.2076, 0.4074, 0.4531], ["Si", 0.4091, 0.6662, 0.2978], ["N", 0.5695, 0.2691, 0.6655], ["Al", 0.5506, 0.2451, 0.4506], ["Si", 0.75, 0.7615, 0.3905], ["Si", 0.3616, 0.9605, 0.6915], ["Si", 0.7193, 0.3774, 0.6926], ["N", 0.592, 0.4514, 0.5946], ["N", 0.9198, 0.8266, 0.4052], ["N", 0.4745, 0.6467, 0.6591], ["N", 0.4128, 0.1987, 0.7768], ["Si", 0.3654, 0.442, 0.4766], ["Al", 0.3128, 0.2097, 0.7244], ["N", 0.7035, 0.8733, 0.3707], ["N", 0.6397, 0.0463, 0.4933], ["N", 0.9816, 0.0685, 0.3482], ["N", 0.2014, 0.6435, 0.8001], ["Si", 0.3464, 0.4821, 0.6653], ["Al", 0.5863, 0.1219, 0.6459], ["N", 0.6847, 0.6709, 0.7481], ["Si", 0.3411, 0.0899, 0.2879], ["N", 0.1826, 0.6324, 0.4534], ["N", 0.3693, 0.2202, 0.5994], ["N", 0.465, 0.8477, 0.3213], ["Si", 0.5742, 0.5711, 0.7896], ["N", 0.6124, 0.4798, 0.8283], ["N", 0.9318, 0.8804, 0.5171], ["N", 0.6841, 0.7002, 0.4522], ["Si", 0.2968, 0.0324, 0.4227], ["Si", 0.0457, 0.0917, 0.7984], ["Si", 0.8747, 0.4444, 0.3456], ["Si", 0.8064, 0.1664, 0.4765], ["Al", 0.2017, 0.6348, 0.6911], ["N", 0.7331, 0.0979, 0.3277], ["Al", 0.9753, 0.8815, 0.6441], ["Si", 0.8196, 0.0394, 0.3602], ["N", 0.0895, 0.3005, 0.2803], ["H", 0.0845, 0.0192, 0.1961], ["H", 0.9446, 0.8746, 0.208], ["H", 0.514, 0.6207, 0.2332], ["H", 0.0439, 0.2629, 0.2476], ["H", 0.5522, 0.9131, 0.9166], ["H", 0.7025, 0.0107, 0.8938], ["H", 0.4335, 0.1349, 0.9024], ["H", 0.9265, 0.4494, 0.8624]]}, "definitions": "The barrier for holes is the channel's valence edge less the insulator's, and that for electrons is the insulator's conduction edge less the channel's. By our own rule, the glass's valence edge passes over one filled level for every 20 anions, which in oxides usually puts it 0.2 to 0.7 eV under the highest, and with nitrogen can put it further. Its conduction edge passes over up to as many empty levels that are spread over fewer than ten atoms.", "run_times": ["r²SCAN and HSE06 on the channel in our DFT code, 2 runs (3 to 12 atoms): 24 to 45 s each on 16 vCPUs (AMD EPYC, Intel Xeon).", "melt, quench and vibrations of the glass with PET-MAD, 6 runs (130 atoms): 1,259 to 3,785 s each on 4 vCPUs (AMD EPYC, Intel Xeon).", "r²SCAN relaxation of the glass in our DFT code, 5 runs (130 atoms): 117 to 394 s each on 16 vCPUs (AMD EPYC, Intel Xeon).", "levels of the glass in our DFT code, once with HSE06 and twice with dielectric-dependent PBE0, 5 runs (130 atoms): 137 to 277 s each on 16 vCPUs (AMD EPYC, Intel Xeon).", "r²SCAN relaxation of the glass in our DFT code, with no result: 255 s on 16 vCPUs (Intel Xeon).", "melt and quench of the film with PET-MAD, 16 runs (171 atoms): 2,177 to 3,302 s each on 4 vCPUs (AMD EPYC).", "relaxation of the sheet on the film with PET-MAD and D3, 16 runs (207 atoms): 359 to 943 s each on 4 vCPUs (AMD EPYC).", "r²SCAN+rVV10 relaxation of the stack in our DFT code, 16 runs (207 atoms): 64 to 144 s each on 16 vCPUs (AMD EPYC, Intel Xeon)."]}